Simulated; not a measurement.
{"formula": "Ag6Cu6Sb4SeS12", "space_group": "I-43m", "property": "magnetic moments under pressure", "method": {"name": "r²SCAN, from cells of slightly less and more volume with the shape and atoms relaxed, at 0 K", "program": "dft", "known_error": "In our tests of r²SCAN on three strongly magnetic metals, the net moment's fall with pressure was within 12% of the measured one in two of them, but three times too small in YFe₂, and in 29 crystals whose d ln m/d ln V was 1 or more, another meta-GGA found no magnetic order in half, and typically differed by a factor of two in the rest."}, "notes": ["The values leave out spin–orbit coupling."], "caution": "Some of these results are doubtful; see the notes after them.", "values": {"log_moment_slope_with_log_volume": 0.28, "hydrostatic_bulk_modulus_GPa": 59.2}, "structure": {"cell": {"a": 10.732}, "sites": [["Ag", "12e", 0.2408, 0, 0], ["Cu", "12d", 0.25, 0.5, 0], ["Sb", "8c", 0.2248, 0.2248, 0.2248], ["Se", "2a", 0, 0, 0], ["S", "24g", 0.1297, 0.1297, 0.6209]], "relaxed_in": "r²SCAN", "starting_structure": "a calculated one from the Open Quantum Materials Database"}, "ground_state": {"method": "r²SCAN", "program": "dft", "energy_above_hull_meV_per_atom": 26, "magnetic_order": "ferromagnetic"}, "notes_on_the_results": {"notes": ["With 2% less and more volume (steps of 0.02 in ln V), and the shape and atoms relaxed, in the same magnetic order, the pressure changes by +1.24 and −1.13 GPa, which is a bulk modulus of 59.2 GPa.", "The integral of the spin density's size, which is 0.07 μB per atom, changes by −0.63% when squeezed and by +0.48% when stretched, so d ln m/d ln V is 0.28. The net moment changes by −0.006 and +0.003 μB per formula unit.", "Its elastic constants didn't settle whether the structure is mechanically stable, and these results are for it with its symmetry kept.", "The remaining notes are on the crystal's structure and ground state.", "DFT often gives a metal weak moments that the real one lacks, so this one's may not be real.", "The Cu ions lie on a symmetry axis and, by a rough count from the net moment, may have their d level partly filled. Uniform strains that split it led to no clearly lower state, but no run started from a Jahn–Teller distortion that alternates from ion to ion. So r²SCAN could have missed a gap that needs such a distortion, or an order of the orbitals or charges.", "The ground state's Fermi level lies about 0.3 eV below a gap of about 1.0 eV, with 2 holes between them for every 29 atoms."]}, "run_times": {"this_property": ["r²SCAN relaxation in a fixed cell, 3 runs (29 atoms, 6×6×6 k-mesh, spin-polarised): from 76 s (1 step) to 3.2 min (4 steps) on 16 vCPUs (Intel Xeon), summing to 6.3 min."]}}